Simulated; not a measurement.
{"formula": "AgBO2", "space_group": "Cc", "property": "point defect", "of": {"defect": "B vacancy"}, "method": {"name": "r²SCAN supercell at one k-point, searched from several starting structures in PBEsol, corrected for its size, and set against HSE06's band edges", "program": "VASP 6.6.1, with our DFT code for the band edges and the permittivity, and pydefect 0.10.1 for the correction", "known_error": "This sort of defect wasn't checked systematically, but donors' levels deeper than 0.1 eV were 0.4 eV from measured ones on average, and anion vacancies' 0.6 eV; formation energies were 0.5 eV off for Schottky and Frenkel pairs, nearly all in halides, and a like calculation of neutral oxygen vacancies was 0.8 eV off."}, "notes": ["Charges from +1 to −3 were calculated, in a supercell of 72 atoms whose images lie 10.4 Å apart. There, at one mean-value k-point, away from Γ, VASP relaxed 29 defect structures with PBEsol, and then, with r²SCAN, the best at each charge that the defect held. A relaxation stops, often at its first step in the second functional, once it is predicted to gain under 4 meV more in the first or 8 meV in the second, and that gain is counted. One that runs out of steps may have up to 50 meV left. The size correction (after Kumagai and Oba) uses a static permittivity of 4.4 to 7.5 by axis.", "Only the nearest neighbours are listed, so longer bonds may be left out.", "The remaining notes are on the crystal's structure and ground state.", "r²SCAN puts Cu's and Ag's filled d levels too high, so such a compound's gap is typically 0.8 to 1.5 eV too narrow, and can close."], "caution": "Some of these results are doubtful; see the notes after them.", "values": {"stable_charges": null, "transition_levels": null, "formation_energy_with_fermi_level_at_valence_band_top_eV": null, "formation_energy_with_fermi_level_in_mid_gap_eV": null}, "structure": {"cell": {"a": 4.263, "b": 12.31, "c": 4.413, "beta": 99.51}, "sites": [["Ag", "4a", 0, 0.2405, 0], ["B", "4a", 0.1445, 0.0493, 0.6115], ["O", "4a", 0.0832, 0.0366, 0.2938], ["O", "4a", 0.2612, 0.1445, 0.7315]], "relaxed_in": "r²SCAN", "starting_structure": "a calculated one from the Open Quantum Materials Database"}, "ground_state": {"method": "r²SCAN", "program": "our DFT code", "energy_above_hull_meV_per_atom": 63, "magnetic_order": "none"}, "notes_on_the_results": {"notes": ["The band edges are HSE06's, by our DFT code, 2.8 eV apart. Aligned by the mean electrostatic potential, HSE06's valence-band top lies 0.68 eV below r²SCAN's, and its conduction-band bottom 0.42 eV above r²SCAN's, whose gap is 1.68 eV with the supercell's settings. Unless it is said below, a deep level stays put while those edges move, so its depth changes by that edge's shift.", "The defect's levels aren't settled, since at a charge of −2 and −3 the whole cell rearranged. Started from the same rearrangement, the perfect supercell gains nothing that matters in PBEsol, so the rearrangement is the defect's own, and reaches too far for this cell.", "The study goes on without counting those runs of the defect, so none of the numbers below is settled. That leaves no calculated state at a charge of −2 and −3, though one there may be stable. It may lie far lower, so any formation energy below may be far too high, and any charge beyond those that were calculated is a guess. As the Fermi level rises through the gap, the defect's charge goes from 0 to −1. (0/−1) isn't settled: at a charge of 0, no state was found that holds its hole, but with a calculated band mass of 1.1 free-electron masses that would be bound too tightly for a hydrogen-like model. It isn't known whether the defect can turn positive.", "At a charge of −1, one O atom nearby moves 1.4 Å, and then has 1 B at 1.39 Å and 1 O at 1.48 Å, while 2 other O atoms move 0.8 to 1.0 Å.", "Formation energy, not settled: 1.57 eV with the Fermi level in mid-gap (2.70 eV or less at the valence-band top and 0.18 eV at the conduction-band bottom), with a chemical potential, counted from the element at 0 K, of −5.99 eV for B, in equilibrium with solid Ag₃B₅O₉ from the Materials Project, solid Ag₃BO₃ from the Materials Project and solid Ag₃O from the Materials Project. By these energies the crystal can't form from O₂ at 1000 K and 1 bar (−1.10 eV for O), so, of the growths that its competing phases allow, the one that needs the least of that gas is taken, whether or not it is the best. These energies put the crystal 63 meV per atom above its competing phases of other formulas, so it is taken as level with them, which narrows the chemical potentials' range or fixes them.", "At a charge of +1 and −3 at least one starting structure didn't settle, or rearranged the whole cell, and is left out. At a charge of −1 or above, the vacancy's holes can bond the anions around it in many ways. So further starting structures brought those anions together, or moved one towards the empty site. The most promising new structures, if any, were also relaxed in r²SCAN, and count where it finds them clearly lower. A still lower one isn't ruled out.", "These further numbers aren't settled. States at a charge of −2 and −3 aren't counted, since the whole cell rearranged. If they are counted, then by r²SCAN's own states, at +1, −1, −2 and −3, (−1/−2) lies 1.22 eV above the valence-band top, and (−2/−3) lies 0.64 eV below the conduction-band bottom. The formation energy in mid-gap is then 1.40 eV, under the conditions of growth that favour the defect most. With a calculated band mass of 1.1 free-electron masses, a hydrogen-like model would bind the hole at a charge of 0 by roughly 0.45 eV, though it doesn't hold for so tight an orbit.", "The remaining notes are on the crystal's structure and ground state.", "Another structure of this formula, one from the Materials Project in space group Pbcn, lies 63 meV per atom below the crystal."]}, "run_times": {"this_property": ["Our DFT code, r²SCAN single point (8 atoms, 80 k-points): 17 s on 4 vCPUs (AMD EPYC 7R43).", "Our DFT code, HSE06 single point (8 atoms, 80 k-points): 35 s on 16 vCPUs (AMD EPYC).", "Our DFT code, r²SCAN single point with band energies (8 atoms, 240 k-points, bands at 4 k-points): 17 s on 4 vCPUs (AMD EPYC).", "Our DFT code, r²SCAN DFPT Γ-point phonons, permittivity and Born charges with their ground state (8 atoms, 135 k-points, further k-points of its own for the field's response): 34 s on 16 vCPUs (AMD EPYC).", "pydefect, finite-size charge corrections, 35 runs: 1 to 3 s each on 4 vCPUs (AMD EPYC), summing to 85 s.", "Its runs, timed or not, include those on the perfect crystal, and any on an element, but not those behind its hull of competing phases."]}}